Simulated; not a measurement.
{"material": "amorphous SiO₂/largely crystalline HfO₂ with an oxide layer of 75% Sn and 25% Ce", "family": "dipole layers between amorphous silica and largely crystalline hafnia", "design": {"dopant": "Sn", "codopant": "Ce", "share": 25}, "added_cations_1e14_per_cm2": {"Ce": 1.81, "Sn": 5.44}, "method": "Learned potentials made this structure. NEP89 quenched the two films, and PET-MAD relaxed them, and then, with every mass set to 25 u, melted the middle of the stack at 5000 K, held it at 3200 K for 4.5 ps, cooled it to 1400 K in 9 ps and then to 100 K, and relaxed it. r²SCAN at 500 eV (PAW, Γ point, dipole correction) then relaxed it for up to 12 steps, towards 0.12 eV/Å. Atoms tagged 0 stayed where the potentials put them, and those tagged 2 moved as one body. The undoped stacks' and crystalline oxides' values were calculated beforehand in the DFT code, with the same PAW files. A threshold shift is the vacuum step of a blank, which is the same stack with a layer of HfO₂, less this stack's.", "check_against_measurements": "This method missed its check: for six elements, differences between mean shifts were 0.32 V off, where 0.25 was allowed and predicting no change gives 0.44. That supports a large change's direction, and not its size. The other quantities are unchecked. No measured shift was compared for Ce. No measured shift was compared for Sn.", "limits": "There is no silicon channel, gate metal or fixed charge, and the layer was put at the interface by hand. The potentials have no explicit long-range electrostatics. PET-MAD's energies favour large dipoles more than r²SCAN's do, so it probably exaggerates differences between layers. The slab's free faces can set its gap. The melt's height is fixed by an assumed volume for each oxide, which the added thickness mostly repeats.", "note": "This is one small glass. Its step scatters from glass to glass by 0.6 to 1.2 V, depending on the layer, so only the mean of many is a prediction. A state's shares are as the DFT code divides it among the atoms, and another division would give other shares.", "zero_of_the_shifts": "The blank only adds HfO₂ to HfO₂, which should shift nothing, yet its vacuum step lies 0.26 ± 0.05 V from that of the stack with no layer, for an unknown cause. So the zero of these shifts is unsure by about that much, and those from the blank were mostly more negative than the measured ones. This layer's mean shift is negative from the blank and positive from the stack with no layer, so the calculation doesn't show which way it moves a threshold.", "threshold_shift_of_all_cells_V": {"mean": -0.17, "standard_error": 0.061, "cells": 120, "mean_from_the_stack_with_no_layer": 0.108}, "left_out_of_the_mean_because": "the gap was under 0.2 eV", "r2SCAN": {"vacuum_step_hafnia_less_silica_eV": -0.635, "slab_gap_eV": 0.029, "highest_filled_state_shares": {"Si": 0.0, "O": 0.92, "Hf": 0.03, "Ce": 0.04, "Sn": 0.01}, "lowest_empty_state_shares": {"Si": 0.0, "O": 0.95, "Hf": 0.04, "Ce": 0.01, "Sn": 0.0}, "threshold_shift_V": -0.606, "largest_force_left_eV_per_angstrom": 0.093, "dopants": {"Ce": {"effective_coordination_number": 2.62, "oxygen_bond_angstrom": 1.981, "share_of_its_oxygens_on_Si": 0.33, "share_of_its_oxygens_on_Hf": 0.33}, "Sn": {"effective_coordination_number": 4.64, "oxygen_bond_angstrom": 2.023, "share_of_its_oxygens_on_Si": 0.37, "share_of_its_oxygens_on_Hf": 0.59}}, "Si_O_Si_bridges": 40, "oxygens_on_one_Si": 15, "O_O_bonds": 0}, "structure_from_the_learned_potentials": {"cell_angstrom": [10.5, 10.5, 30.0], "elements": "Si Si O O O O Si Si O Si Si Si O O Si O O O O O Si Si Si O Si Si O O Si Si O Si O O O O O Si Si O O O O O O O O O O O Si O Si O O O Si O O O Si O O O O O O O O Si Si O O O O O Hf Hf Hf O O O Hf O O O O O Hf O Hf O Hf O O O O Hf O O Hf O Hf Hf Hf O O Hf Hf O Hf O O O O O Hf O O O O O Hf Hf Hf O Hf O Hf O O O O O O Hf O O O O O Hf O Hf O O O O O O O O O Ce O O Ce Sn Sn O O O Sn Sn O O Sn Sn", "tags": "111011101000100000101010100111110001000011100110010010100101111001100101112111111212122221212121122212221112112222121112212121122211112222221121111111111111111111111111", "positions_angstrom": [[1.58, 1.595, 11.632], [8.083, 1.115, 9.456], [1.822, 5.637, 9.774], [2.651, 1.291, 7.481], [0.559, 5.67, 16.214], [6.013, 4.597, 16.157], [4.594, 8.333, 12.527], [8.625, 1.405, 6.372], [5.611, 6.906, 15.459], [2.862, 2.906, 7.412], [1.826, 6.92, 8.764], [10.411, 3.842, 6.322], [2.919, 7.003, 15.902], [6.499, 3.457, 7.645], [7.624, 4.631, 7.689], [4.256, 3.054, 6.49], [7.015, 5.874, 6.865], [8.949, 10.359, 5.949], [6.165, 9.09, 12.487], [7.37, 8.236, 5.823], [9.453, 0.131, 11.96], [3.783, 0.12, 7.519], [2.462, 4.195, 10.221], [3.461, 9.398, 6.487], [6.642, 10.468, 13.494], [7.291, 8.768, 9.03], [8.755, 1.414, 8.015], [7.867, 6.565, 12.513], [9.014, 3.438, 14.99], [7.516, 4.016, 10.555], [6.074, 3.999, 18.61], [4.929, 5.134, 11.983], [2.096, 7.242, 5.618], [6.136, 8.044, 8.139], [7.091, 1.838, 5.885], [0.002, 5.968, 12.7], [9.135, 4.276, 7.234], [0.604, 6.722, 6.106], [6.324, 7.329, 6.676], [3.176, 3.6, 8.87], [2.607, 1.937, 12.8], [0.2, 1.061, 12.383], [7.426, 2.442, 10.115], [7.843, 4.937, 9.253], [9.776, 2.42, 5.74], [6.712, 9.918, 14.985], [1.724, 8.335, 9.597], [1.421, 3.504, 6.905], [3.222, 7.095, 7.941], [8.656, 4.243, 11.679], [3.409, 7.758, 6.463], [8.639, 8.682, 8.07], [6.454, 6.174, 16.616], [4.869, 7.239, 5.954], [3.731, 8.903, 11.288], [10.0, 7.893, 5.84], [8.78, 8.806, 6.422], [1.976, 0.327, 10.666], [7.026, 10.352, 9.277], [6.08, 4.565, 11.012], [8.992, 5.419, 12.785], [4.889, 6.767, 12.135], [1.457, 2.996, 10.732], [5.224, 0.85, 7.294], [3.758, 9.966, 8.98], [0.014, 2.947, 14.666], [3.557, 4.567, 11.348], [0.204, 5.249, 5.485], [0.657, 6.54, 7.723], [2.751, 9.503, 10.164], [5.748, 2.313, 6.773], [9.24, 0.586, 10.407], [8.956, 2.566, 20.784], [5.905, 6.25, 20.666], [7.904, 2.463, 24.51], [6.563, 9.601, 20.888], [4.171, 5.46, 15.258], [4.664, 5.391, 19.374], [2.588, 9.544, 19.172], [4.527, 9.165, 19.544], [3.242, 0.869, 19.872], [2.654, 5.968, 24.503], [10.208, 7.688, 20.35], [10.346, 2.466, 24.452], [8.704, 4.504, 19.197], [7.906, 5.962, 24.505], [2.648, 9.467, 24.507], [10.3, 7.718, 22.496], [9.051, 7.715, 24.082], [9.438, 9.582, 19.938], [6.464, 9.463, 22.982], [3.09, 6.666, 19.278], [9.052, 0.712, 24.084], [2.869, 2.198, 17.185], [7.577, 4.21, 22.693], [1.766, 8.616, 17.537], [8.691, 1.232, 18.607], [3.798, 0.714, 24.082], [5.05, 0.713, 22.498], [7.579, 0.71, 22.696], [4.74, 3.069, 17.336], [5.05, 7.712, 22.496], [3.798, 7.716, 24.079], [3.8, 4.215, 24.084], [7.472, 2.707, 19.288], [1.375, 9.086, 20.7], [0.997, 2.475, 20.819], [1.214, 5.968, 22.976], [6.51, 7.982, 19.632], [0.652, 5.933, 20.92], [6.464, 5.962, 22.981], [7.578, 7.714, 22.694], [5.05, 4.213, 22.499], [10.301, 0.714, 22.497], [5.752, 1.296, 18.511], [10.347, 5.967, 24.45], [1.991, 6.493, 17.654], [6.33, 2.215, 20.849], [7.1, 9.23, 17.922], [2.328, 7.718, 22.688], [2.329, 0.717, 22.691], [0.849, 4.088, 18.652], [6.463, 2.46, 22.982], [5.187, 0.532, 20.328], [1.212, 9.467, 22.977], [5.808, 6.631, 18.084], [2.131, 2.451, 18.984], [10.342, 9.467, 24.452], [1.215, 2.466, 22.979], [2.653, 2.467, 24.508], [4.116, 3.27, 15.24], [8.037, 6.438, 16.762], [4.037, 9.753, 16.848], [8.324, 7.308, 19.972], [5.089, 9.463, 24.45], [9.051, 4.211, 24.08], [5.095, 2.463, 24.456], [5.097, 5.967, 24.456], [7.899, 9.463, 24.515], [2.329, 4.216, 22.693], [0.072, 6.875, 18.495], [10.286, 4.176, 20.393], [10.301, 4.212, 22.494], [9.473, 5.309, 17.464], [5.616, 1.187, 13.254], [3.73, 3.548, 19.405], [9.502, 10.409, 15.938], [9.564, 9.002, 11.923], [7.851, 2.574, 14.29], [8.8, 4.93, 14.309], [2.505, 5.041, 14.123], [3.953, 8.686, 13.907], [1.077, 8.273, 14.49], [2.032, 2.316, 14.853], [2.024, 0.363, 15.166], [8.857, 3.636, 16.586], [9.437, 9.8, 17.616], [5.897, 10.366, 16.789], [1.064, 6.343, 14.356], [8.066, 0.322, 12.783], [5.295, 4.588, 13.465], [5.909, 1.799, 16.17], [5.91, 2.807, 14.394], [7.838, 8.159, 11.463], [0.909, 0.636, 18.8], [3.655, 4.994, 17.234], [10.022, 0.932, 20.328], [2.69, 9.016, 15.497]]}, "structure_after_r2SCAN": {"cell_angstrom": [10.5, 10.5, 30.0], "elements": "Si Si O O O O Si Si O Si Si Si O O Si O O O O O Si Si Si O Si Si O O Si Si O Si O O O O O Si Si O O O O O O O O O O O Si O Si O O O Si O O O Si O O O O O O O O Si Si O O O O O Hf Hf Hf O O O Hf O O O O O Hf O Hf O Hf O O O O Hf O O Hf O Hf Hf Hf O O Hf Hf O Hf O O O O O Hf O O O O O Hf Hf Hf O Hf O Hf O O O O O O Hf O O O O O Hf O Hf O O O O O O O O O Ce O O Ce Sn Sn O O O Sn Sn O O Sn Sn", "tags": "111011101000100000101010100111110001000011100110010010100101111001100101112111111212122221212121122212221112112222121112212121122211112222221121111111111111111111111111", "positions_angstrom": [[1.569, 1.538, 11.629], [8.088, 1.1, 9.447], [1.833, 5.626, 9.779], [2.651, 1.291, 7.481], [0.609, 5.307, 16.233], [5.995, 4.283, 16.163], [4.561, 8.185, 12.503], [8.625, 1.405, 6.372], [5.663, 6.622, 15.493], [2.862, 2.906, 7.412], [1.826, 6.92, 8.764], [10.411, 3.842, 6.322], [3.014, 6.787, 15.976], [6.499, 3.457, 7.645], [7.624, 4.631, 7.689], [4.256, 3.054, 6.49], [7.015, 5.874, 6.865], [8.949, 10.359, 5.949], [6.127, 8.929, 12.501], [7.37, 8.236, 5.823], [9.465, 0.031, 11.917], [3.783, 0.12, 7.519], [2.44, 4.162, 10.217], [3.461, 9.398, 6.487], [6.635, 10.274, 13.492], [7.291, 8.768, 9.03], [8.755, 1.414, 8.015], [7.888, 6.504, 12.5], [9.0, 3.273, 14.859], [7.5, 3.977, 10.524], [5.964, 3.645, 18.638], [4.908, 5.001, 11.992], [2.096, 7.242, 5.618], [6.136, 8.044, 8.139], [7.091, 1.838, 5.885], [-0.001, 5.821, 12.666], [9.135, 4.276, 7.234], [0.604, 6.722, 6.106], [6.324, 7.329, 6.676], [3.176, 3.6, 8.87], [2.585, 1.819, 12.829], [0.194, 0.968, 12.373], [7.404, 2.413, 10.087], [7.843, 4.937, 9.253], [9.776, 2.42, 5.74], [6.771, 9.706, 14.98], [1.712, 8.329, 9.591], [1.421, 3.504, 6.905], [3.222, 7.095, 7.941], [8.643, 4.162, 11.65], [3.409, 7.758, 6.463], [8.639, 8.682, 8.07], [6.478, 5.828, 16.635], [4.869, 7.239, 5.954], [3.736, 8.805, 11.263], [10.0, 7.893, 5.84], [8.78, 8.806, 6.422], [1.986, 0.28, 10.671], [7.026, 10.352, 9.277], [6.068, 4.494, 11.006], [8.971, 5.32, 12.756], [4.871, 6.628, 12.136], [1.452, 2.947, 10.742], [5.224, 0.85, 7.294], [3.758, 9.966, 8.98], [0.005, 2.871, 14.449], [3.538, 4.46, 11.355], [0.204, 5.249, 5.485], [0.657, 6.54, 7.723], [2.765, 9.467, 10.158], [5.748, 2.313, 6.773], [9.242, 0.559, 10.396], [8.831, 2.137, 20.811], [5.785, 5.997, 20.691], [7.796, 2.03, 24.511], [6.443, 9.199, 20.882], [4.16, 5.219, 15.249], [4.552, 5.064, 19.358], [2.485, 9.211, 19.219], [4.468, 8.833, 19.464], [3.172, 0.531, 19.895], [2.547, 5.534, 24.505], [10.138, 7.288, 20.344], [10.238, 2.033, 24.454], [8.61, 4.094, 19.192], [7.798, 5.528, 24.506], [2.54, 9.034, 24.509], [10.192, 7.285, 22.497], [8.943, 7.282, 24.084], [9.38, 9.16, 19.913], [6.356, 9.03, 22.984], [3.005, 6.348, 19.304], [8.944, 0.279, 24.086], [2.783, 1.882, 17.183], [7.469, 3.776, 22.694], [1.733, 8.346, 17.546], [8.63, 0.873, 18.608], [3.69, 0.281, 24.084], [4.942, 0.28, 22.499], [7.471, 0.277, 22.698], [4.639, 2.762, 17.316], [4.943, 7.279, 22.497], [3.69, 7.283, 24.081], [3.693, 3.782, 24.086], [7.375, 2.325, 19.293], [1.293, 8.688, 20.724], [0.89, 2.056, 20.816], [1.107, 5.535, 22.978], [6.513, 7.713, 19.5], [0.537, 5.501, 20.918], [6.356, 5.529, 22.983], [7.47, 7.281, 22.696], [4.942, 3.78, 22.501], [10.194, 0.281, 22.498], [5.72, 0.931, 18.497], [10.239, 5.534, 24.451], [1.966, 6.23, 17.636], [6.222, 1.832, 20.851], [7.09, 8.902, 17.859], [2.22, 7.285, 22.69], [2.222, 0.284, 22.693], [0.701, 3.659, 18.651], [6.356, 2.027, 22.984], [5.102, 0.183, 20.327], [1.104, 9.034, 22.979], [5.767, 6.265, 18.094], [2.041, 2.094, 18.996], [10.234, 9.034, 24.454], [1.107, 2.033, 22.981], [2.545, 2.034, 24.51], [4.044, 3.036, 15.234], [8.05, 6.06, 16.848], [4.055, 9.522, 16.792], [8.237, 6.9, 19.959], [4.981, 9.03, 24.452], [8.944, 3.778, 24.082], [4.987, 2.03, 24.458], [4.989, 5.534, 24.457], [7.792, 9.03, 24.517], [2.221, 3.783, 22.694], [0.06, 6.512, 18.5], [10.165, 3.741, 20.417], [10.193, 3.779, 22.496], [9.5, 4.892, 17.511], [5.589, 0.978, 13.282], [3.605, 3.241, 19.407], [9.544, 10.582, 15.935], [9.636, 8.91, 11.828], [7.801, 2.456, 14.16], [8.776, 4.818, 14.285], [2.556, 4.963, 14.045], [3.881, 8.463, 13.887], [0.968, 7.945, 14.728], [1.94, 2.034, 14.863], [1.956, 0.036, 15.145], [8.898, 3.335, 16.468], [9.508, 9.59, 17.428], [5.924, 10.118, 16.768], [0.977, 6.037, 14.365], [8.045, 0.101, 12.728], [5.269, 4.397, 13.462], [5.875, 1.559, 16.155], [5.868, 2.61, 14.4], [7.862, 8.098, 11.451], [0.848, 0.245, 18.81], [3.614, 4.707, 17.245], [9.9, 0.513, 20.323], [2.686, 8.744, 15.508]]}, "run_times": ["melt and quench of 2 cells with the learned potential PET-MAD, 64 runs (168 atoms): 2,030 to 7,468 s each on 4 vCPUs (AMD EPYC, Intel Xeon).", "r²SCAN relaxation, 128 runs (168 atoms): 374 to 7,427 s each on 16 vCPUs (AMD EPYC, Intel Xeon).", "HSE06 single point, 3 runs (168 atoms): 549 to 1,929 s each on 16 vCPUs (AMD EPYC, Intel Xeon)."]}